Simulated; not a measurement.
{"formula": "Zn2GaPN4", "space_group": "I-4", "property": "large polarons", "method": {"name": "r²SCAN, by Fröhlich's model and Feynman's solution of it, from the band masses, the Born charges and the vibrations at Γ", "program": "dft", "known_error": "In our tests on six simple semiconductors and halides, the electrons' coupling lay within 20% of the value that follows from measurements in five (listed by Devreese, arXiv:cond-mat/0004497) and was half of it in CuCl (whose measured phonon we took from memory), and holes, edges of d or f bands and compounds of Pb, Bi or Po weren't tested."}, "notes": ["Masses are in electron masses, at the polar phonons' energy from each band edge, and α is the Fröhlich coupling. The model leaves out short-range forces, which can trap a carrier whatever its α.", "Here k is in the reciprocal vectors of the cell that is given.", "The remaining notes are on the crystal's structure and ground state.", "The gap in r²SCAN is typically 20 to 30% too narrow, by our tests."], "caution": "The crystal's structure or ground state is in some doubt; see the notes after the results.", "structure": {"cell": {"a": 4.471, "c": 8.479}, "sites": [["Zn", "2a", 0, 0, 0], ["Zn", "2c", 0, 0.5, 0.25], ["Ga", "2b", 0, 0, 0.5], ["P", "2d", 0, 0.5, 0.75], ["N", "8g", 0.2047, 0.2784, 0.6363]], "relaxed_in": "r²SCAN", "starting_structure": "a calculated one from the Alexandria database"}, "values": {"electron_frohlich_coupling": 0.66, "electron_polaron_binding_meV": 58, "electron_polaron_mass_m_e": 0.34, "hole_frohlich_coupling": 1.27, "hole_polaron_binding_meV": 113, "hole_polaron_mass_m_e": 1.4, "mean_longitudinal_polar_phonon_meV": 87}, "ground_state": {"method": "r²SCAN", "program": "dft", "energy_above_hull_meV_per_atom": 12, "magnetic_order": "none"}, "notes_on_the_results": {"notes": ["ε∞ is 5.13 and ε₀ is 9.96, and 1/ε∞ − 1/ε₀, as a mean over directions, is 0.0946. The longitudinal polar modes that screen most lie between 50 and 120 meV.", "Electrons, at Γ: the conductivity mass is 0.30, and α uses ⟨√m⟩² = 0.30. Summed over the polar modes, α is 0.66, and with a mean phonon of 87 meV the length √(ħ/2mω) is 12.0 Å. The polaron is bound by 58.3 meV, and its mass is 0.34.", "Holes, at a point near k = (0.57, 0.01, 0): the conductivity mass is 1.1, and α uses ⟨√m⟩² = 1.1. Summed over the polar modes, α is 1.27, and with a mean phonon of 87 meV the length √(ħ/2mω) is 6.2 Å. The polaron is bound by 113 meV, and its mass is 1.4.", "The remaining notes are on the crystal's structure and ground state.", "The crystal lies 12 meV per atom above another structure of this formula, one from our own calculations in space group Pc."]}, "run_times": {"this_property": ["r²SCAN DFPT Γ-point phonons, permittivity and Born charges with their ground state (8 atoms, 5×5×5 k-mesh, 6×6×6 k-mesh for the field's response in a reduced basis): 2.2 min on 16 vCPUs (AMD EPYC).", "r²SCAN single point with band energies, 3 runs (8 atoms, 5×5×5 k-mesh): from 3 s (bands at 5 k-points) to 13 s (bands at 197 k-points) on 4 vCPUs (AMD EPYC), summing to 22 s.", "Together these used 37 vCPU-minutes."]}}